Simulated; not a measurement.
{"formula": "Rb3LaBr6", "space_group": "P2_1/c", "property": "refractive index and optical absorption", "method": {"name": "r²SCAN+rVV10 by independent particles, moved to HSE06's gap, without excitons, local fields, phonons or spin–orbit coupling", "program": "dft", "known_error": "In our tests on 54 crystals with direct gaps over 1.2 eV, it missed the refractive index measured below the gap by 3% on average, while Abbe numbers were about a quarter too high, and absorption near the edge was often only half the measured."}, "notes": ["r²SCAN+rVV10 misplaces the f levels of La, so the transitions from or to them are unreliable.", "The onsets rest on HSE06's gap, which is too narrow in such halides, and leave out excitons, which lower a real edge and so take back part of that error. In our tests on five, that gap lay from 1.5 eV under the measured edge of absorption to 0.3 above it.", "Coordinates of k are in the reciprocal axes of the conventional cell.", "The remaining notes are on the crystal's structure and ground state.", "The gap of a halide in r²SCAN+rVV10 is typically 25 to 35% too narrow, by our tests."], "caution": "Some of these results are doubtful; see the notes after them.", "values": {"refractive_index_at_long_wavelengths": 1.66, "electronic_permittivity": 2.76, "refractive_index_at_589_nm": 1.69, "birefringence_at_long_wavelengths": 0.008, "birefringence_at_589_nm": 0.008, "abbe_number": 37, "onset_of_direct_absorption_at_1_per_μm_eV": 5.92, "onset_above_band_gap_eV": 0.09, "onset_of_direct_absorption_at_10_per_μm_eV": 6.0, "direct_absorption_at_589_nm_per_μm": 0, "efficiency_of_an_ideal_solar_cell_0.5_μm_thick_by_direct_absorption_percent": 0.0}, "structure": {"cell": {"a": 7.918, "b": 8.779, "c": 13.469, "beta": 122.23}, "sites": [["Rb", "2a", 0, 0, 0], ["Rb", "4e", 0.2041, 0.0892, 0.7427], ["La", "2d", 0.5, 0, 0.5], ["Br", "4e", 0.1411, 0.1704, 0.4452], ["Br", "4e", 0.2636, 0.7163, 0.4212], ["Br", "4e", 0.4086, 0.0632, 0.2626]], "relaxed_in": "r²SCAN+rVV10", "starting_structure": "a calculated one from the Alexandria database"}, "ground_state": {"method": "r²SCAN+rVV10", "program": "dft", "energy_above_hull_meV_per_atom": 47, "magnetic_order": "none"}, "notes_on_the_results": {"notes": ["Every transition is moved up by 1.25 eV, which makes the least direct gap 5.88 eV, as in HSE06. The band gap in HSE06 is 5.83 eV, and without phonons nothing is absorbed between the two.", "The transition across r²SCAN+rVV10's least direct gap, at the zone-boundary point k = (0.5, 0, 0), is forbidden or nearly so: its Kane energy 2|p|²/m is under 0.01 eV. The first transition at that point whose mean Kane energy is 1 eV or more lies 0.87 eV higher.", "The polarisations' onsets lie close together: their spread, from where one reaches 1 per μm to where all do, is 0.01 eV.", "Up to 13 eV, the mean ε₂, smoothed by 0.1 eV, has peaks of 0.97 at 6.2 eV, 4.7 at 7.0 eV and 4.3 at 9.1 eV.", "Spin–orbit coupling, which is left out, narrows the least direct gap by 0.15 eV, and may move the onsets by as much.", "The remaining notes are on the crystal's structure and ground state.", "Another structure of this formula, one from the Materials Project in space group P2_1/c too but with its atoms arranged differently, lies 11 meV per atom below the crystal."]}, "run_times": {"this_property": ["HSE06 single point with band energies (20 atoms, 8 k-points, bands at 6 k-points): 25 s on 32 vCPUs (Intel Xeon).", "r²SCAN+rVV10 single point with independent-particle optics (20 atoms, 24 k-points, 236 bands, k·p interpolation between the k-points): 46 s on 16 vCPUs (Intel Xeon).", "r²SCAN+rVV10 single point with independent-particle optics (20 atoms, 24 k-points, 1 k-point for the optics, 94 empty bands): 22 s on 16 vCPUs (Intel Xeon).", "Together these used 31 vCPU-minutes."]}}